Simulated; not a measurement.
{"formula": "Ba3In2(PO4)4", "space_group": "P2_1/c", "property": "refractive index and optical absorption", "method": {"name": "r²SCAN by independent particles, moved to HSE06's gap, without excitons, local fields, phonons or spin–orbit coupling", "program": "dft", "known_error": "In our tests on 54 crystals with direct gaps over 1.2 eV, it missed the refractive index measured below the gap by 3% on average, while Abbe numbers were about a quarter too high, and absorption near the edge was often only half the measured."}, "notes": ["The remaining notes are on the crystal's structure and ground state.", "The gap in r²SCAN is typically 20 to 30% too narrow, by our tests."], "values": {"refractive_index_at_long_wavelengths": 1.69, "electronic_permittivity": 2.86, "refractive_index_at_589_nm": 1.71, "birefringence_at_long_wavelengths": 0.008, "birefringence_at_589_nm": 0.008, "abbe_number": 66, "onset_of_direct_absorption_at_1_per_μm_eV": 6.7, "onset_above_band_gap_eV": 0.81, "onset_of_direct_absorption_at_10_per_μm_eV": 7.35, "direct_absorption_at_589_nm_per_μm": 0, "efficiency_of_an_ideal_solar_cell_0.5_μm_thick_by_direct_absorption_percent": 0.0}, "structure": {"cell": {"a": 8.781, "b": 9.673, "c": 9.177, "beta": 114.71}, "sites": [["Ba", "2a", 0, 0, 0], ["Ba", "4e", 0.2705, 0.1823, 0.4373], ["In", "4e", 0.2593, 0.6292, 0.2601], ["P", "4e", 0.0432, 0.6308, 0.8623], ["P", "4e", 0.4157, 0.5855, 0.679], ["O", "4e", 0.0356, -0.0085, 0.7193], ["O", "4e", 0.0849, 0.7039, 0.733], ["O", "4e", 0.081, 0.221, 0.6046], ["O", "4e", 0.2019, 0.5918, 0.0118], ["O", "4e", 0.2942, 0.623, 0.5063], ["O", "4e", 0.341, 0.0366, 0.232], ["O", "4e", 0.4068, 0.0554, 0.8098], ["O", "4e", 0.4396, 0.7131, 0.7908]], "relaxed_in": "r²SCAN", "starting_structure": "a calculated one from the Materials Project"}, "ground_state": {"method": "r²SCAN", "program": "dft", "energy_above_hull_meV_per_atom": 0, "magnetic_order": "none"}, "notes_on_the_results": {"notes": ["Every transition is moved up by 1.13 eV, which makes the least direct gap 5.89 eV, as in HSE06. That is also its band gap.", "The transition across r²SCAN's least direct gap, at Γ, is forbidden or nearly so: its Kane energy 2|p|²/m is under 0.01 eV. The first transition at that point whose mean Kane energy is 1 eV or more lies 1.43 eV higher.", "Direct absorption that is under 1 per μm, but can still matter in a thick piece, begins at the least direct gap of 5.89 eV.", "Some polarisation reaches 1 per μm at 6.54 eV, and at 6.88 eV all of them do, a spread of 0.34 eV. The first polarisation lies along b and the last at 36° from c, 90° apart.", "Up to 13 eV, the mean ε₂, smoothed, has a peak of 3.1 at 12.3 eV.", "The onsets share the error of HSE06's gap. In our tests on crystals other than halides to which it gave 4 to 6 eV, HSE06 missed 14 measured band gaps by 0.4 eV on average, nearly always too narrow, and 28 edges of absorption by as much, either way."]}, "run_times": {"this_property": ["HSE06 single point with band energies (50 atoms, 8 k-points, bands at 4 k-points): 51 s on 32 vCPUs (AMD EPYC).", "r²SCAN single point with independent-particle optics, 2 runs (50 atoms, 24 k-points): 34 s (1 k-point for the optics, 124 empty bands) and 17 min (180 empty bands) on 16 vCPUs (AMD EPYC).", "Together these used 5.0 vCPU-hours."]}}